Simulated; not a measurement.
{"formula": "BaTeS2", "space_group": "Imm2", "property": "lattice thermal conductivity", "of": {"temperature_K": 300}, "method": {"name": "harmonic phonons by finite displacements in r²SCAN+rVV10", "program": "Our DFT code for the forces and phonopy 4.13 for the interpolation, with our own scripts for the force constants and sums", "known_error": "In our tests of r²SCAN, 11 of 136 crystals with a measured structure had an imaginary mode, and in 7 crystals whose lowest mode was at 20i to 73i cm⁻¹, VASP's lay within 9 cm⁻¹ of it."}, "notes": ["Wavevectors q are in the reciprocal axes of the conventional cell.", "The values leave out spin–orbit coupling.", "The remaining notes are on the crystal's structure and ground state.", "Without spin–orbit coupling, a narrow gap in r²SCAN+rVV10 of a compound of Sb, Te, Hg or Tl can be too wide as well as too narrow."], "caution": "The crystal's structure or ground state is in some doubt; see the notes after the results.", "values": {"conductivity_W_per_m_K": null}, "structure": {"cell": {"a": 5.018, "b": 8.851, "c": 5.477}, "sites": [["Ba", "2a", 0, 0, 0], ["Te", "2b", 0, 0.5, 0.0164], ["S", "4d", 0, 0.3016, 0.3168]], "relaxed_in": "r²SCAN+rVV10", "starting_structure": "a calculated one from the Alexandria database"}, "ground_state": {"method": "r²SCAN+rVV10", "program": "our DFT code", "energy_above_hull_meV_per_atom": 62, "magnetic_order": "none"}, "notes_on_the_results": {"notes": ["No conductivity was calculated, since the Boltzmann equation needs every phonon to be real.", "There are imaginary modes at 1 of the 11 wavevectors that were calculated. The lowest calculated mode is 14i cm⁻¹ at q = (0, 0, 2/3). It has 58% of its kinetic energy on Te, 27% on Ba and 15% on S, and moves the atoms mostly along a. Te moves furthest. So the crystal would probably distort at 0 K, unless zero-point motion prevents it. Heat can make such a structure stable, which harmonic phonons can't show.", "The remaining notes are on the crystal's structure and ground state.", "The crystal's relaxation moved far from the starting structure.", "The crystal's relaxation began in space group Cm with 4 atoms in the primitive cell, and ended within 0.03 Å of the higher symmetry of space group Imm2."]}, "run_times": {"this_property": ["Our DFT code, r²SCAN+rVV10 single point, 10 runs (4 atoms): from 7 s (216 k-points) to 20 s (6×6×6 k-mesh) on 4 vCPUs, summing to 2.4 min.", "Our DFT code, r²SCAN+rVV10 single point, 64 runs: from 8 s (8 atoms, 108 k-points) to 43 s (24 atoms, 36 k-points) on 16 vCPUs (Intel Xeon), summing to 21 min.", "Our DFT code, r²SCAN DFPT permittivity and Born charges with their ground state (4 atoms, 180 k-points, 720-point k-mesh for the field's response in a reduced basis, 1,920-point k-mesh for the sum of the electric susceptibility): 2.3 min on 16 vCPUs (Intel Xeon).", "phonopy, phonon spectrum and thermal properties from given force constants (4 atoms): 2 s on 4 vCPUs (AMD EPYC).", "phonopy, phonon density of states from given force constants (4 atoms): 2 s on 4 vCPUs (AMD EPYC).", "Together these used 6.3 vCPU-hours."]}}